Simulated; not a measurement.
{"formula": "Sc6RuP2", "space_group": "P-62m", "property": "orbital make-up of the electronic states", "method": {"name": "r²SCAN, with Löwdin's projections of the states", "program": "our DFT code", "known_error": "In our tests on 61 crystals, our DFT code and VASP agreed within 0.05 eV on a centre and 1 point on a share nine times in ten, but another choice of orbitals often changes a share by 10 to 60% of itself, and typically moves a centre by 0.1 eV, or by 0.3 for an early metal's d and 0.7 for a metal's p."}, "notes": ["Our DFT code projects the states on free atoms' orbitals, made orthogonal by Löwdin's method, and our own script averages over energy, so counts and shares are approximate.", "A shell's centre is the mean energy of the middle 80% of its filled states, over all its element's atoms, and its marks are the means around their 10% and 90% points. Its count includes its share of the bonds, so a formally empty shell has one too.", "Energies are from the Fermi level, and states are counted down to −12 eV, or −17 for Sc 3d and P 3p. A shell may have gaps between its marks, so its centre is a mean and needn't be a level. Weight in a distant band can pull a mark far out, and the centre too.", "Densities of states are of both spins, and are converged to about 5%, except beside narrow peaks and in dips. Those at the Fermi level are averaged over about 0.1 eV, so beside a steep edge they take in its tail.", "The rest of the states lies in shells that aren't named, such as most elements' outer s, or in no orbital, as between the atoms. Most metals' empty p shells aren't projected on, so their neighbours' counts and shares take in part of that weight.", "The d shell of Sc is wide enough to take in part of the neighbours' states, so its weight in the filled states and at the Fermi level can be too high."], "caution": "The crystal's structure or ground state is in some doubt; see the notes after the results.", "structure": {"cell": {"a": 7.209, "c": 3.852}, "sites": [["Sc", "3f", 0.4119, 0, 0], ["Sc", "3g", 0.7483, 0, 0.5], ["Ru", "1a", 0, 0, 0], ["P", "2d", "1/3", "2/3", 0.5]], "relaxed_in": "r²SCAN", "starting_structure": "a calculated one from the Open Quantum Materials Database"}, "values": {"filled_shells": {"Sc 3d": {"electrons_per_atom": 1.9, "centre_eV": -1.91, "lower_mark_eV": -4.7, "upper_mark_eV": -0.2}, "Ru 4d": {"electrons_per_atom": 7.5, "centre_eV": -2.49, "lower_mark_eV": -3.1, "upper_mark_eV": -1.8}, "P 3p": {"electrons_per_atom": 4.1, "centre_eV": -3.69, "lower_mark_eV": -4.9, "upper_mark_eV": -2.2}}, "states_at_the_fermi_level_per_eV_per_atom": 0.73, "mean_states_per_eV_per_atom_in_ranges_from_the_fermi_level": {"−1.5 to 0 eV": 0.58, "−0.3 to 0 eV": 0.74, "0 to 0.3 eV": 0.86, "0 to 1.5 eV": 0.94}, "shares_at_the_fermi_level_percent": {"Sc 3d": 78, "Ru 4d": 8, "P 3p": 2, "the rest": 12}, "states_at_the_fermi_level_per_eV_per_atom_of_its_element": {"Sc 3d": 0.84, "Ru 4d": 0.55, "P 3p": 0.073}}, "ground_state": {"method": "r²SCAN", "program": "our DFT code", "energy_above_hull_meV_per_atom": 56, "magnetic_order": "ferromagnetic", "kind_of_order_is_decided_in_this_method": false}, "notes_on_the_results": {"notes": ["Within 1.5 eV of the Fermi level the density of states, per eV and atom and averaged over about 0.1 eV, is highest (1.18) at +0.50 eV. Within 1.5 eV of the Fermi level it is lowest (0.14) at the lower end of that range.", "The remaining notes are on the crystal's structure and ground state.", "The magnetic order is undecided, since the lowest states are too close to rank with confidence. DFT often gives a metal weak moments that the real one lacks, so this one's may not be real."]}, "run_times": {"this_property": ["Our DFT code, r²SCAN single point with density of states (9 atoms, 324 k-points, 2,057-point k-mesh for the density of states, spin-polarised): 52 s on 16 vCPUs (AMD EPYC)."]}}